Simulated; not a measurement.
{"formula": "CuCoP2O7", "space_group": "P1", "property": "piezoelectric response", "method": {"name": "r²SCAN+U (U = 2.3 eV on Co), from the Berry phases and stresses of strained cells, the Born charges and the vibrations at Γ, at 0 K, with those charges from Berry phases, and with the electronic permittivity in HSE06, in its magnetic order", "program": "dft", "known_error": "In our tests of r²SCAN on three crystals like wurtzite, d₃₃ was 2 to 20% from the measured one, and a soft crystal's coefficients, or those whose electrons' and atoms' parts largely cancel, can be much further off; none of those tests was on a magnet."}, "notes": ["Perturbation theory here doesn't take r²SCAN with spin, so the electronic permittivity, on which k² and g rest in part, is HSE06's. In our tests HSE06's electronic permittivity was 5% below the measured one in MnO, and 7 to 25% below PBEsol+U's in four oxides.", "The coefficients are the independent ones of one domain, in Voigt's notation, with x along a and y in the plane of a and b. e is for a held strain, and d for a free crystal. Both change sign in the inverted crystal.", "The remaining notes are on the crystal's structure and ground state.", "r²SCAN binds monovalent Cu in oxides too weakly against divalent Cu and the metal, by about 0.1 eV for each Cu atom in our test against measurement. So it makes Cu₂O unstable against CuO and Cu, though the real one is stable.", "r²SCAN+U can choose the wrong magnetic order, or give one to a crystal that really has none."], "caution": "Some of these results are doubtful; see the notes after them.", "values": {"largest_longitudinal_e_C_per_m2": 1.1, "largest_longitudinal_d_pC_per_N": null, "largest_shear_d_pC_per_N": null, "size_of_hydrostatic_d_pC_per_N": null, "largest_longitudinal_g_mV_m_per_N": null, "largest_thickness_coupling_k2_percent": 6.3, "largest_shear_thickness_coupling_k2_percent": null, "largest_clamped_film_e31f_C_per_m2": 2.71, "largest_harvesting_figure_GPa": null, "e_C_per_m2": {"e11": -0.4, "e12": 0.74, "e13": -0.67, "e14": 0.01, "e15": -0.59, "e16": 1.01, "e21": 0.08, "e22": 0.2, "e23": -0.09, "e24": -0.12, "e25": 0.2, "e26": -0.13, "e31": 0.28, "e32": -0.95, "e33": 0.8, "e34": -0.01, "e35": 0.1, "e36": -0.71}, "d_pC_per_N": null}, "structure": {"cell": {"a": 4.553, "b": 5.234, "c": 5.409, "alpha": 101.3, "beta": 100.85, "gamma": 101.11}, "sites": [["Cu", "1a", 0, 0, 0], ["Co", "1a", 0.9899, 0.6452, 0.4061], ["P", "1a", 0.4231, 0.512, 0.8951], ["P", "1a", 0.6039, 0.0998, 0.4764], ["O", "1a", 0.2427, 0.3544, 0.0471], ["O", "1a", 0.2398, 0.671, 0.7518], ["O", "1a", 0.2906, 0.9322, 0.3091], ["O", "1a", 0.5322, 0.3079, 0.6959], ["O", "1a", 0.7277, 0.6954, 0.068], ["O", "1a", 0.7883, 0.2534, 0.325], ["O", "1a", 0.7876, 0.9318, 0.6182]], "relaxed_in": "r²SCAN+U (U = 2.3 eV on Co)", "starting_structure": "a calculated one from the Alexandria database"}, "ground_state": {"method": "r²SCAN+U", "program": "dft", "energy_above_hull_meV_per_atom": 25, "magnetic_order": "antiferromagnetic"}, "notes_on_the_results": {"notes": ["Elastic constants, with the atoms free and no field: C₁₁ = 160, C₁₂ = 116, C₁₃ = 80.8, C₂₂ = 191, C₂₃ = 132, C₃₃ = 156, C₄₄ = 68.4, C₅₅ = 51.9 and C₆₆ = 72.2 GPa, among others.", "The longitudinal e is largest in size along (x, y, z) = (0.65, 0.70, −0.30), at +1.10 C/m². Of that, +0.02 comes from the electrons with the atoms held, and +1.08 from the atoms' shifts, to which the vibration at 58 cm⁻¹ (75% O and 17% Co, by kinetic energy) gives +0.78.", "A plate's most nearly longitudinal thickness vibration has a coupling k² of up to 6.3%, with the plate's normal along (x, y, z) = (0.90, −0.43, 0.08). Along it, the static permittivity with the cell held is 12.6, and the stiffness against stretching is 159 GPa. A shear thickness vibration's k² is too unsure to count as a result, since a small error in the forces would change it by more than a quarter.", "In a film that its substrate holds in the plane, the transverse coefficient e₃₁,f, which is the charge on its faces for a stretch in the plane, is up to 2.71 C/m² in size, with the film's normal along (x, y, z) = (−0.38, 0.41, 0.83). With that normal, e₃₁,f is −2.71 C/m² for a stretch along (x, y, z) = (0.47, 0.86, −0.21), against +0.60 for one across that. Of the −2.71, −0.02 comes from the electrons with the atoms held, and −2.69 from the atoms' shifts, to which the vibration at 58 cm⁻¹ (75% O and 17% Co, by kinetic energy) gives −2.59. Its square over the permittivity is too unsure to count as a result, since a small error in the forces would change that by more than a quarter.", "The strain coefficients d are too unsure to count one by one, since together they would change by more than a quarter with C₁₁, C₂₂, … C₆₆ each 1 GPa stiffer and the vibrations stiffer by their likely error. Most of that change comes from the vibrations, the lowest of which is at 58 cm⁻¹. So stiffened, the largest longitudinal d would be 29.4 pC/N, a plate's largest voltage coefficient g would be 193 mV m/N and the largest shear coefficient would be 50.5 pC/N. The hydrostatic coefficient is too unsure to count as a result, since a small error in the forces would change it by more than a quarter.", "Those oversensitive figures came out as follows: the shear k² 37.8%, e₃₁,f²/ε 58.6 GPa, the largest longitudinal d 68.2 pC/N, a plate's largest g 282.4 mV m/N, the largest shear coefficient 111.0 pC/N and the hydrostatic coefficient 27.3 pC/N.", "For comparison, the crystal was relaxed again and calculated wholly in PBEsol, with a U of 3.32 eV on Co and 7 eV on Cu. Its volume there is the same. Its gap on the k-mesh is then 1.34 eV. That gives a largest longitudinal e of 0.97 C/m² and d of 10.6 pC/N. That relaxation, and any run in PBEsol with phonons or Berry phases, count in this record's times, but not in its values.", "The remaining notes are on the crystal's structure and ground state.", "The crystal lies 25 meV per atom above another structure of this formula, one built by analogy with a form of ZnCoP₂O₇, in space group P2_1/c.", "The crystal has moments on Cu, which has no U, and in our tests on such compounds the gap in r²SCAN+U was typically a third of HSE06's."]}, "run_times": {"this_property": ["r²SCAN+U finite-difference Γ-point phonons with their ground state (22 atoms, 112 k-points, spin-polarised): 56 min on 16 vCPUs (Intel Xeon).", "r²SCAN+U finite-difference Γ-point phonons with their ground state (22 atoms, 450 k-points, spin-polarised): 96 min on 32 vCPUs (Intel Xeon).", "r²SCAN+U single point with Berry-phase polarisation, 80 runs (22 atoms, spin-polarised): from 52 s (168 k-points) to 4.5 min (196 k-points) on 16 vCPUs (Intel Xeon), summing to 2.8 h.", "HSE06 single point (22 atoms, 40 k-points, spin-polarised): 20 min on 16 vCPUs (Intel Xeon).", "HSE06 DFPT permittivity and Born charges with their ground state (22 atoms, 40 k-points, further k-points of its own for the field's response, spin-polarised): 17 min on 32 vCPUs (Intel Xeon).", "PBEsol+U single point, 4 runs (22 atoms, spin-polarised): from 17 s to 29 s (both of those: 24 k-points, light settings) on 4 vCPUs, summing to 91 s.", "PBEsol+U single point (22 atoms, 168 k-points, spin-polarised): 26 s on 16 vCPUs (AMD EPYC).", "PBEsol+U search for the lowest filling of the orbitals, 2 runs (22 atoms, 18 k-points, spin-polarised, light settings): 15 to 72 s each on 4 vCPUs.", "PBEsol+U relaxation (22 atoms, 48 k-points, spin-polarised, 9 steps): 37 s on 16 vCPUs (AMD EPYC).", "PBEsol+U single point with band energies, 3 runs (22 atoms, 168 k-points, spin-polarised): from 34 s (bands at 45 k-points) to 64 s (bands at 153 k-points) on 16 vCPUs (AMD EPYC), summing to 2.3 min.", "PBEsol+U DFPT Γ-point phonons, permittivity and Born charges with their ground state (22 atoms, 112 k-points, 128-point k-mesh for the field's response in a reduced basis, spin-polarised): 5.0 h on 16 vCPUs (Intel Xeon).", "PBEsol+U single point with Berry-phase polarisation, 13 runs (22 atoms, 168 k-points, spin-polarised): 32 to 83 s each on 16 vCPUs (Intel Xeon), summing to 12 min.", "Together these used 210 vCPU-hours."]}}